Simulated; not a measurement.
{"formula": "BaIn2Sn3", "space_group": "C2/m", "property": "relaxed structure and formation energy", "method": {"name": "r²SCAN", "program": "dft", "known_error": "On alloys and other crystals with few anions or none in our tests, it missed measured formation enthalpies by 0.05 eV per atom and volumes by 1.5% on average. Its competing phases and elements may have used any of our builds. Put on one zero, their energies agreed within 0.13 meV per atom in nine of ten, but about one magnetic run in fifty ended in another state."}, "notes": ["The values with spin–orbit coupling rest on a further run, with no atom moved. All the others leave it out.", "The hull is built from a list of measured and predicted phases of these elements, in the same method. Most of those were relaxed by a learned potential and then loosely by DFT, which in a few left the potential's cell as it was.", "The states at the Fermi level are averaged over about 0.1 eV.", "A label such as In1 counts that element's sites, in the structure's order.", "The formation energy is relative to bcc Ba, tetragonal In and grey Sn.", "Our list of phases has no other structure of this formula, so none was compared.", "r²SCAN puts grey tin, the reference for Sn, about 0.1 eV per atom too far below white tin, the metal (against the real difference in Mehl et al., arXiv:2010.07168). So a metal's formation energy can be about 0.1 eV too high for each Sn atom, as our fit to measured intermetallics also finds, with a wide scatter. That changes its energy above the hull only where elemental Sn is a competing phase."], "values": {"formation_energy_eV_per_atom": -0.298, "energy_above_hull_meV_per_atom": 89, "cohesive_energy_eV_per_atom": 3.07, "band_gap_eV": 0.0, "states_at_fermi_level_per_eV_per_atom": 0.41, "unenhanced_sommerfeld_coefficient_mJ_per_K2_per_mol_of_atoms": 0.97, "density_g_per_cm3": 6.59, "volume_Å3_per_atom": 30.36, "magnetic_order": "none", "formation_energy_with_spin_orbit_eV_per_atom": -0.299, "band_gap_with_spin_orbit_eV": 0.0, "states_at_fermi_level_with_spin_orbit_per_eV_per_atom": 0.42, "dimensions_of_bonding": 3, "is_polar": false, "nearest_neighbours_Å": {"Sn–Sn": 2.93, "In–Sn": 3.0, "Ba–Sn": 3.63}, "neighbours": {"Ba": "9 Sn at 3.63 to 4.37 Å, 7 In at 3.64 to 3.89 Å and 1 Ba at 4.50 Å", "In1": "5 Sn at 3.00 to 3.16 Å, 3 Ba (1 at 3.64 and 2 at 3.77 Å) and 2 In at 3.69 Å [2 more Sn at 3.73 Å]", "In2": "5 Sn (3 at 3.06, 1 at 3.32 and 1 at 3.58 Å), 1 In at 3.18 Å and 4 Ba (2 at 3.78 and 2 at 3.89 Å)", "Sn1": "3 Sn (1 at 2.93 and 2 at 3.27 Å), 3 In (2 at 3.06 and 1 at 3.14 Å) and 3 Ba (1 at 3.72, 1 at 3.93 and 1 at 4.17 Å) [2 more Sn at 4.01 Å]", "Sn2": "2 In at 3.00 and 3.06 Å, 3 Sn (2 at 3.08 and 1 at 3.19 Å) and 3 Ba (1 at 3.63 and 2 at 3.78 Å) [2 more In at 3.73 Å]", "Sn3": "5 In at 3.11 to 3.58 Å, 3 Sn (1 at 3.19 and 2 at 3.27 Å) and 2 Ba at 3.80 Å [1 more Ba at 4.37 Å]"}, "lowest_mixture_of_other_formulas": [{"formula": "BaIn4", "space_group": "I4/mmm", "share_of_atoms": 0.417, "formation_energy_eV_per_atom": -0.513, "structure_is_from": "the Materials Project"}, {"formula": "Sn", "share_of_atoms": 0.333}, {"formula": "BaSn2", "space_group": "P-3m1", "share_of_atoms": 0.25, "formation_energy_eV_per_atom": -0.696, "structure_is_from": "the Materials Project"}], "energy_above_that_mixture_meV_per_atom": 89}, "structure": {"cell": {"a": 18.059, "b": 5.336, "c": 7.844, "beta": 105.46}, "sites": [["Ba", "4i", 0.1188, 0, 0.1863], ["In", "4i", 0.2317, 0, 0.6465], ["In", "4i", 0.4692, 0, 0.1721], ["Sn", "4i", 0.0606, 0, 0.6668], ["Sn", "4i", 0.2936, 0, 0.0408], ["Sn", "4i", 0.3634, 0, 0.4595]], "relaxed_in": "r²SCAN", "before_relaxation": {"source": "a calculated one from the Alexandria database", "space_group": "C2/m", "cell": {"a": 18.352, "b": 5.304, "c": 7.904, "beta": 106.4}, "sites": [["Ba", "4i", 0.1182, 0, 0.1796], ["In", "4i", 0.2334, 0, 0.6433], ["In", "4i", 0.4732, 0, 0.1734], ["Sn", "4i", 0.0624, 0, 0.6675], ["Sn", "4i", 0.2962, 0, 0.0502], ["Sn", "4i", 0.3713, 0, 0.4718]]}}, "notes_on_the_results": {"notes": ["DFT reaches this structure both by itself and after a learned potential has taken the relaxation's first steps. No distortion of lower symmetry was looked for, except any that an order of spins or orbitals brings, so the crystal may be unstable against one.", "No moments survive from a start with parallel spins."]}, "run_times": {"relaxation_and_ground_state": ["The learned potential PET-MAD, first guess at the structure, which DFT may not use (12 atoms): 19 s on 4 vCPUs (AMD EPYC).", "r²SCAN single point, 3 runs (12 atoms): from 17 s (120 k-points, light settings) to 19 s (36 k-points, spin-polarised) on 4 vCPUs (AMD EPYC), summing to 55 s.", "r²SCAN single point, 2 runs (12 atoms): 12 s (120 k-points, spin-polarised, light settings) and 14 s (240 k-points) on 16 vCPUs (AMD EPYC).", "r²SCAN relaxation, 2 runs (12 atoms, 6 steps): 11 s (48 k-points) and 20 s (135 k-points) on 16 vCPUs (AMD EPYC).", "r²SCAN single point with band energies (12 atoms, 135 k-points, bands at 193 k-points): 16 s on 16 vCPUs (AMD EPYC).", "r²SCAN single point with density of states (12 atoms, 72 k-points, 576-point k-mesh for the density of states): 13 s on 16 vCPUs (AMD EPYC).", "r²SCAN+SOC single point with density of states (12 atoms, 72 k-points, 576-point k-mesh for the density of states): 79 s on 16 vCPUs (AMD EPYC).", "Together these used 49 vCPU-minutes."]}}